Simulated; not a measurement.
{"formula": "TiGe", "space_group": "Pnma", "property": "optical response and colour of a metal", "method": {"name": "r²SCAN", "program": "dft", "known_error": "In our tests on 21 metals, its reflectance near 633 nm missed the measured one by 4 percentage points in the median, but by 19 to 28 in copper, TiN and AuAl₂, and in an earlier test by 38 in VN."}, "notes": ["The spectrum is that of independent particles, without local fields or spin–orbit coupling. The free electrons' damping isn't calculated, but taken as 0.1 eV. The transitions between bands are smeared by 0.1 eV, and their lifetimes, which would smooth peaks and dips, are left out.", "A reflectance is a flat surface's at normal incidence, and the colour is that of its mirror reflection in daylight. They and ε are means over polarisations. The film is free-standing and has that mean ε, and the sunlight is AM1.5G. The sphere is far smaller than the wavelength, and a value for a range is a mean over photon energy. The dip is the lowest clear local minimum from 390 to 750 nm, and its place is only rough.", "The lowest plasmon is taken as the first energy at which ε₁ rises through zero with an ε₂ under 2, or under 5 if that zero is sharp. The strongest peak of energy loss can lie far higher. Over 8 eV ε₁ often grazes zero, so the plasmon can be many eV wide, and another zero could have counted. Its energy hasn't been tested against measurement."], "structure": {"cell": {"a": 6.689, "b": 3.732, "c": 5.108}, "sites": [["Ti", "4c", 0.1772, 0.25, 0.1341], ["Ge", "4c", 0.0503, 0.25, 0.6594]], "relaxed_in": "r²SCAN", "starting_structure": "a calculated one, made by putting other elements into a structure from the Materials Project or the Crystallography Open Database and relaxing it with the learned potential PET-OMat"}, "values": {"unscreened_plasma_energy_of_free_electrons_eV": 2.16, "least_unscreened_plasma_energy_over_polarisations_eV": 2.09, "polarisation_of_plasmon_and_onset": "none, as they are those of the mean ε", "lowest_plasmon_eV": 18.43, "interband_onset_eV": null, "reflectance_percent": {"450 nm": 41, "550 nm": 47, "633 nm": 52, "650 nm": 53}, "permittivity_at_633_nm": {"ε1": 0.54, "ε2": 19}, "dip_in_reflectance": {"wavelength_nm": 420, "reflectance_percent": 39}, "interband_ε2": {"0.5 eV": 72, "0.75 eV": 50, "1 eV": 37, "1.25 eV": 32, "1.5 eV": 23, "2 eV": 18, "3 eV": 11, "5 eV": 14}, "colour_CIELAB": {"L*": 75, "a*": 1, "b*": 7, "C*": 7}, "sunlight_absorbed_by_an_opaque_piece_percent": 46, "daylight_through_a_10_nm_film_percent": 29, "width_of_hyperbolic_range_eV": 0.0, "absorption_of_a_small_sphere_in_water_um2_per_um3": {"400 to 700 nm": 15, "700 to 1350 nm": 5.4}, "mean_interband_ε2_from_800_to_2500_nm": 41}, "ground_state": {"method": "r²SCAN", "program": "dft", "energy_above_hull_meV_per_atom": 35, "magnetic_order": "none"}, "notes_on_the_results": {"notes": ["The free electrons' plasma energy is 2.16 eV (2.1 along a, 2.2 along b and 2.2 along c). The mean ε₁ first rises through zero at 0.19 eV, but with an ε₂ of 173 that is too damped to count as a plasmon. The lowest zero that is sharp, or has little loss, is the plasmon at 18.43 eV.", "Up to 8 eV, the mean ε₂ of the transitions between bands has a local peak of 15 at 5.0 eV. It is already over 1 at 0.3 eV, the lowest energy that is looked at, so no onset is given. A clear window, in which it stays under 1 just above the plasmon, is looked for only where the plasmon lies under 5 eV.", "At 633 nm, depending on the polarisation, it reflects 53% along a, 54% along b and 50% along c, a contrast of 4 points.", "The absorption of a small sphere of it in water has no strong, clear peak between 0.5 and 5 eV, but rises to 33 μm² per μm³ by 5 eV. The sphere's plasmon needs ε₁ near −3.5 and a small ε₂.", "From 0.49 eV to 1.30 eV, ε₁ is negative for one polarisation and positive for another, and that is the widest of several such stretches. But to count as hyperbolic it has to be larger in size than ε₂ in both, and no such range is 0.05 eV wide. Within that stretch it comes nearest at 0.67 eV, where ε is 6.3 + 62i along a, −5.5 + 58i along b and 1.5 + 56i along c."]}, "run_times": {"this_property": ["r²SCAN single point with independent-particle optics (8 atoms, 450 k-points, 59 empty bands): 46 min on 4 vCPUs (AMD EPYC)."]}}